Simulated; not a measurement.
{"formula": "MgPdTeO6", "space_group": "P-31c", "property": "orbital make-up of the electronic states", "method": {"name": "r²SCAN, with Löwdin's projections of the states", "program": "our DFT code", "known_error": "In our tests on 61 crystals, our DFT code and VASP agreed within 0.05 eV on a centre and 1 point on a share nine times in ten, but another choice of orbitals often changes a share by 10 to 60% of itself, and typically moves a centre by 0.1 eV, or by 0.3 for an early metal's d and 0.7 for a metal's p."}, "notes": ["Our DFT code projects the states on free atoms' orbitals, made orthogonal by Löwdin's method, and our own script averages over energy, so counts and shares are approximate.", "A shell's centre is the mean energy of the middle 80% of its filled states, over all its element's atoms, and its marks are the means around their 10% and 90% points. Its count includes its share of the bonds, so a formally empty shell has one too.", "What a shell has below the lowest energy that is counted, as in the 2s bands of N, O and F, is left out, so its count can be short.", "Energies are from the valence-band top, and states are counted down to −12 eV, or −17 for Te 5s. A shell may have gaps between its marks, so its centre is a mean and needn't be a level. Weight in a distant band can pull a mark far out, and the centre too.", "The shares of the highest filled and the lowest empty state are means over any states that are degenerate with them. Those within 0.3 eV can differ, since a flatter band nearby can outweigh that state.", "The rest of the states lies in shells that aren't named, such as most elements' outer s, or in no orbital, as between the atoms. Most metals' empty p shells aren't projected on, so their neighbours' counts and shares take in part of that weight.", "These states are calculated without spin–orbit coupling, which would split Te 5p.", "The remaining notes are on the crystal's structure and ground state.", "In our tests on compounds of Rh, Ir, Pd, Pt or Au with oxygen or a halogen, the gap in r²SCAN was typically 30 to 50% narrower than HSE06's, which may itself be too wide."], "structure": {"cell": {"a": 5.081, "c": 9.034}, "sites": [["Mg", "2b", 0, 0, 0], ["Pd", "2c", "1/3", "2/3", 0.25], ["Te", "2d", "2/3", "1/3", 0.25], ["O", "12i", 0.0089, 0.3551, 0.6326]], "relaxed_in": "r²SCAN", "starting_structure": "a calculated one from the Alexandria database"}, "values": {"filled_shells": {"Pd 4d": {"electrons_per_atom": 7.8, "centre_eV": -3.81, "lower_mark_eV": -6.5, "upper_mark_eV": -0.7}, "Te 5s": {"electrons_per_atom": 0.7, "centre_eV": -9.69, "lower_mark_eV": -10.0, "upper_mark_eV": -6.3}, "Te 5p": {"electrons_per_atom": 1.2, "centre_eV": -5.77, "lower_mark_eV": -6.8, "upper_mark_eV": -2.9}, "O 2p": {"electrons_per_atom": 5.0, "centre_eV": -3.02, "lower_mark_eV": -6.2, "upper_mark_eV": -0.7}}, "shares_within_0.3_eV_of_the_valence_band_top_percent": {"O 2p": 78, "Pd 4d": 20, "the rest": 2}, "shares_within_0.3_eV_of_the_conduction_band_bottom_percent": {"O 2p": 47, "Pd 4d": 43, "Te 5p": 2, "the rest": 8}, "shares_of_the_highest_filled_state_percent": {"O 2p": 79, "Pd 4d": 19, "the rest": 1}, "shares_of_the_lowest_empty_state_percent": {"O 2p": 44, "Pd 4d": 42, "Te 5p": 3, "Te 5s": 1, "the rest": 10}}, "ground_state": {"method": "r²SCAN", "program": "our DFT code", "energy_above_hull_meV_per_atom": 0, "magnetic_order": "none"}, "run_times": {"this_property": ["Our DFT code, r²SCAN single point with density of states (18 atoms, 108 k-points, 1,014-point k-mesh for the density of states): 10 s on 16 vCPUs (AMD EPYC)."]}}